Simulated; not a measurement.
{"formula": "ThCrB4", "space_group": "Pbam", "property": "optical response and colour of a metal", "method": {"name": "r²SCAN", "program": "dft", "known_error": "In our tests on 21 metals, its reflectance near 633 nm missed the measured one by 4 percentage points in the median, but by 19 to 28 in copper, TiN and AuAl₂, and in an earlier test by 38 in VN."}, "notes": ["The spectrum is that of independent particles, without local fields or spin–orbit coupling. The free electrons' damping isn't calculated, but taken as 0.1 eV. The transitions between bands are smeared by 0.1 eV, and their lifetimes, which would smooth peaks and dips, are left out.", "A reflectance is a flat surface's at normal incidence, and the colour is that of its mirror reflection in daylight. They and ε are means over polarisations. The film is free-standing and has that mean ε, and the sunlight is AM1.5G. The sphere is far smaller than the wavelength, and a value for a range is a mean over photon energy.", "These are the figures of the magnetic order that is given, and can change much with that order. The plasma energy and colour can be far off if the moments are false.", "The lowest plasmon is taken as the first energy at which ε₁ rises through zero with an ε₂ under 2, or under 5 if that zero is sharp. The strongest peak of energy loss can lie far higher. Over 8 eV ε₁ often grazes zero, so the plasmon can be many eV wide, and another zero could have counted. Its energy hasn't been tested against measurement.", "The remaining notes are on the crystal's structure and ground state.", "r²SCAN can give a metal moments that are too large, or that the real one lacks, and can choose the wrong order."], "values": {"unscreened_plasma_energy_of_free_electrons_eV": 2.41, "least_unscreened_plasma_energy_over_polarisations_eV": 1.72, "polarisation_of_plasmon_and_onset": "along c", "lowest_plasmon_eV": 17.81, "interband_onset_eV": null, "reflectance_percent": {"450 nm": 41, "550 nm": 44, "633 nm": 44, "650 nm": 44}, "permittivity_at_633_nm": {"ε1": 9.3, "ε2": 16}, "interband_ε2": {"0.5 eV": 38, "0.75 eV": 31, "1 eV": 23, "1.25 eV": 18, "1.5 eV": 18, "2 eV": 16, "3 eV": 13, "5 eV": 11}, "colour_CIELAB": {"L*": 72, "a*": -1, "b*": 3, "C*": 3}, "sunlight_absorbed_by_an_opaque_piece_percent": 53, "daylight_through_a_10_nm_film_percent": 28, "width_of_hyperbolic_range_eV": 0.0, "absorption_of_a_small_sphere_in_water_um2_per_um3": {"400 to 700 nm": 11, "700 to 1350 nm": 5.4}, "mean_interband_ε2_from_800_to_2500_nm": 24}, "structure": {"cell": {"a": 6.061, "b": 11.749, "c": 3.621}, "sites": [["Th", "4g", 0.1245, 0.1506, 0], ["Cr", "4g", 0.1287, 0.4135, 0], ["B", "4h", 0.0247, 0.6872, 0.5], ["B", "4h", 0.1104, 0.5445, 0.5], ["B", "4h", 0.1425, 0.967, 0.5], ["B", "4h", 0.2217, 0.8174, 0.5]], "relaxed_in": "r²SCAN", "starting_structure": "a measured one from the Crystallography Open Database"}, "ground_state": {"method": "r²SCAN", "program": "dft", "energy_above_hull_meV_per_atom": 0, "magnetic_order": "antiferromagnetic"}, "notes_on_the_results": {"notes": ["The free electrons' plasma energy is 2.41 eV (2.3 along a, 1.7 along b and 3.0 along c). The plasmon is given for light polarised along c, where the crystal conducts best. That polarisation's ε₁ first rises through zero at 0.74 eV, but with an ε₂ of 31 that is too damped to count as a plasmon. The lowest zero that is sharp, or has little loss, is the plasmon at 17.81 eV.", "For light polarised along c, the ε₂ of the transitions between bands is already over 1 at 0.3 eV, the lowest energy that is looked at, so no onset is given. A clear window, in which it stays under 1 just above the plasmon, is looked for only where the plasmon lies under 5 eV.", "At 633 nm, depending on the polarisation, it reflects 43% along a, 47% along b and 43% along c, a contrast of 4 points.", "The absorption of a small sphere of it in water has no strong, clear peak between 0.5 and 5 eV, but rises to 40 μm² per μm³ by 5 eV. The sphere's plasmon needs ε₁ near −3.5 and a small ε₂.", "From 7.12 eV to 8 eV, the highest that is looked at, ε₁ is negative for one polarisation and positive for another, and that is the widest of several such stretches. But to count as hyperbolic it has to be larger in size than ε₂ in both, and no such range is 0.05 eV wide. Within that stretch it comes nearest at 7.99 eV, where ε is 1.6 + 5.7i along a, 0.90 + 6.3i along b and −1.8 + 6.2i along c.", "The remaining notes are on the crystal's structure and ground state.", "An estimate puts this formula's other structure higher. It rests on a stored DFT result in the DFT code's r²SCAN."]}, "run_times": {"this_property": ["r²SCAN single point with independent-particle optics (24 atoms, 324 k-points, 154 empty bands, spin-polarised): 3.3 h on 16 vCPUs (AMD EPYC)."]}}